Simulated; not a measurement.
{"formula": "Co2IrO6", "space_group": "P4_2/mnm", "property": "surface energy and band edges", "of": {"face": "(1 1 0)", "termination": "O (out of 3 O), with 2 O (out of 3 O) at 0.68 Å and Co4Ir2O6 at 1.89 Å beneath it as cut"}, "method": {"name": "r²SCAN+U (U = 2.3 eV on Co) on a slab", "program": "dft", "known_error": "Magnets with a gap are untested, and on ten faces of other crystals ionisation energies were on average 0.8 eV too low in r²SCAN and 0.4 eV off in HSE06, and up to 1.7 and 1.1 too low. No slab in those tests had a U."}, "notes": ["The slab was started in the crystal's magnetic order, and no other was tried at the face.", "The band edges given are the crystal's own.", "The surface stress is rough: in our test on one face of a metal, it went from 0.8 to 1.9 N/m with the mesh and the thickness.", "The cut isn't flat, but goes round some atoms.", "The cut breaks 14.7 Co–O (1.87 to 1.89 Å) bonds per nm², for the two new faces together.", "With a U, the d or f electrons at a face may have several states, and no other was sought.", "The slab is bare and stoichiometric. A learned potential (PET-OMat) chose its cut and starting positions, from which r²SCAN+U relaxed it, with its middle held. A reconstruction may have been missed.", "The remaining notes are on the crystal's structure and ground state.", "With spin–orbit coupling a gap in r²SCAN+U is usually too narrow, so it needn't be nearer the real one than the gap without.", "r²SCAN+U can choose the wrong magnetic order, or give one to a crystal that really has none."], "caution": "Some of these results are doubtful; see the notes after them.", "values": {"surface_energy_J_per_m2": 1.54, "ionisation_energy_eV": 6.68, "electron_affinity_eV": 6.56, "work_function_eV": 6.61, "gap_at_face_eV": 0.0, "tensile_surface_stress_averaged_over_directions_N_per_m": -0.3, "outer_atoms_move_out_from_slab_middle_A": {"O": -0.02}}, "structure": {"cell": {"a": 4.359, "c": 8.816}, "sites": [["Co", "4e", 0, 0, 0.3341], ["Ir", "2a", 0, 0, 0], ["O", "4f", 0.3063, 0.3063, 0], ["O", "8j", 0.3038, 0.3038, 0.3296]], "relaxed_in": "r²SCAN+U (U = 2.3 eV on Co)", "starting_structure": "a calculated one from the Alexandria database", "slab": {"atoms": 216, "thickness_A": 18.5, "surface_cell": {"a": 6.16, "b": 17.63, "gamma": 90.0}}}, "ground_state": {"method": "r²SCAN+U", "program": "dft", "energy_above_hull_meV_per_atom": 7, "magnetic_order": "antiferromagnetic"}, "notes_on_the_results": {"notes": ["The slab has next to no gap. That may be because its faces have states of their own, but also because its d or f electrons have filled other orbitals than in the crystal, so all its values are doubtful.", "HSE06 wasn't run on this slab, and so gives no band edges, but it gives the crystal a gap of 1.11 eV. If this gap lies between the filled and the empty d levels of Co, HSE06 may overstate it, since in pyrite it sets such levels over 1 eV farther apart than GW does (Zhang and Jiang, 2021, Front. Chem. 9, 747972).", "The values leave out spin–orbit coupling, which takes the crystal's gap from 0.12 to 0.00 eV, and can move both band edges. If it inverts the bands, the real face may have states that cross the gap.", "The remaining notes are on the crystal's structure and ground state.", "Where a spin is spread over several atoms, as here, the gap in r²SCAN+U was mostly from a tenth to nearly all of HSE06's in our tests."]}, "run_times": {"this_property": ["The learned potential PET-OMat, first guess at the structure, which DFT may not use (36 atoms): 11 s on 4 vCPUs (AMD EPYC).", "The learned potential PET-OMat, screening and relaxations of candidate slabs, 5 runs: from 7 s (at most 96 atoms) to 9.4 min (at most 200 atoms, 8 faces) on 16 vCPUs, summing to 18 min.", "r²SCAN+U relaxation in a fixed cell, 6 runs (spin-polarised, cell with vacuum): from 3.8 min (72 atoms, 36 k-points, 6 steps) to 31 min (108 atoms, 36 k-points, 20 steps) on 16 vCPUs, summing to 73 min.", "r²SCAN+U relaxation in a fixed cell, 2 runs (216 atoms, spin-polarised, cell with vacuum): 15 min (8 k-points, 5 steps) and 18 min (18 k-points, 4 steps) on 32 vCPUs (Intel Xeon).", "r²SCAN+U single point, 11 runs (spin-polarised): from 57 s (36 atoms, 110 k-points) to 22 min (180 atoms, 12 k-points, cell with vacuum) on 16 vCPUs, summing to 80 min.", "r²SCAN+U single point (216 atoms, 36 k-points, spin-polarised, cell with vacuum): 28 min on 32 vCPUs (Intel Xeon).", "r²SCAN+U single point with band energies (216 atoms, 36 k-points, bands at 14 k-points, spin-polarised, cell with vacuum): 43 min on 32 vCPUs (Intel Xeon).", "r²SCAN+U single point with band energies (36 atoms, 32 k-points, bands at 1 k-point, spin-polarised): 21 s on 4 vCPUs (AMD EPYC).", "r²SCAN+U single point with band energies, 2 runs (spin-polarised): 28 s (36 atoms, 75 k-points, bands at 1 k-point) and 34 min (180 atoms, 12 k-points, bands at 14 k-points, cell with vacuum) on 16 vCPUs (Intel Xeon).", "HSE06 single point with band energies (36 atoms, 32 k-points, bands at 2 k-points, spin-polarised): 65 s on 32 vCPUs (AMD EPYC).", "HSE06 single point, with its SCF unconverged (72 atoms, 16 k-points, spin-polarised, cell with vacuum): 41 min on 16 vCPUs (Intel Xeon).", "HSE06 single point, unfinished (72 atoms, 16 k-points, spin-polarised, cell with vacuum): 20 h on 16 vCPUs (Intel Xeon).", "HSE06 single point (108 atoms, 4 k-points, spin-polarised, cell with vacuum): 16 min on 16 vCPUs (Intel Xeon).", "Together these used 446 vCPU-hours.", "These runs were for 3 cuts of its faces together."]}}